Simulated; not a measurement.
{"formula": "LiCuPu2O2Se2", "space_group": "P-4m2", "property": "effective masses", "method": {"name": "r²SCAN without spin–orbit coupling or phonons, as the bare bands' conductivity masses, averaged over each edge's carriers at 300 K", "program": "The DFT code and BoltzTraP2 26.3.1"}, "notes": ["A carrier's mass is the harmonic mean over directions.", "The distance to the next band is the least at one k-point, among the states within 0.1 eV of the edge.", "A density-of-states mass is that of one band with both spins which would hold as many carriers.", "The moments are held in their order, which a real crystal may have lost at 300 K. Another order, even of nearly the same energy, can halve or double a heavy mass.", "Values are capped at 50 mₑ. A heavier mass is only rough, and the interpolation's noise can make it far too light.", "The calculated cell is nearly 4 copies of a smaller one. That folds the bands, so the next band can be the same one, brought from another wavevector.", "In reality an actinide's 5f bands are much changed by spin–orbit coupling and by correlation, which are left out, so the figures for any edge that is made of them are only a rough guide.", "The remaining notes are on the crystal's structure and ground state.", "A partly filled 5f shell has several states in r²SCAN, and a calculation can end in one that is up to 0.1 eV per atom above the lowest, with another gap and another ranking of the magnetic orders.", "r²SCAN puts the filled 5f levels of plutonium too high and the empty ones too low, so the real gap may be much wider than r²SCAN's.", "r²SCAN can choose the wrong magnetic order, or give one to a crystal that really has none."], "caution": "Some of these results are doubtful; see the notes after them.", "values": {"electron_mass_mₑ": 4.2, "electron_masses_by_direction_mₑ": {"in the ab plane": 2.8, "along c": "over 50"}, "electron_density_of_states_mass_mₑ": 2.9, "effective_density_of_conduction_states_at_300_K_per_cm3": 1.3e+20, "distance_to_the_next_conduction_band_of_its_spin_eV": 0.03, "distance_to_the_conduction_bottom_of_the_other_spin_eV": 1.09, "hole_mass_mₑ": 6.7, "hole_masses_by_direction_mₑ": {"in the ab plane": 5.5, "along c": 12}, "hole_density_of_states_mass_mₑ": 6.9, "effective_density_of_valence_states_at_300_K_per_cm3": 4.6e+20, "distance_to_the_next_valence_band_of_its_spin_eV": 0.0, "distance_to_the_valence_top_of_the_other_spin_eV": 1.01}, "structure": {"cell": {"a": 3.967, "c": 8.818}, "sites": [["Li", "1a", 0, 0, 0], ["Cu", "1b", 0.5, 0.5, 0], ["Pu", "2g", 0, 0.5, 0.3612], ["O", "1c", 0.5, 0.5, 0.5], ["O", "1d", 0, 0, 0.5], ["Se", "2g", 0, 0.5, 0.8282]], "relaxed_in": "r²SCAN", "starting_structure": "a calculated one from the Open Quantum Materials Database"}, "ground_state": {"method": "r²SCAN", "program": "dft", "energy_above_hull_meV_per_atom": 10, "magnetic_order": "ferromagnetic", "kind_of_order_is_decided_in_this_method": false}, "notes_on_the_results": {"notes": ["Electrons: 2.82 mₑ in the ab plane and 110 along c, with a harmonic mean of 4.18. Their density-of-states mass, that of one band with both spins which would hold as many carriers as all their valleys do, is 2.94 mₑ. At the edge's own wavevector, the next band of its spin lies 0.16 eV higher. Among the states within 0.1 eV of the edge, that vertical distance falls to about 0.03 eV. The other spin's edge lies about 1.09 eV higher.", "Two bands of one spin meet at the valence top, to within 5 meV.", "The gap of these bands, 0.16 eV, is well under HSE06's, 1.94, so their edges may be other states than the real ones, or have other shapes.", "The remaining notes are on the crystal's structure and ground state.", "The ground state's moments on plutonium are the spins alone, without the orbital moments that spin–orbit coupling brings. The real moments on plutonium, and their order, may be quite different, or they may vanish.", "The magnetic order is undecided, since an order that lay near or below parallel spins in rougher runs has no final run on this structure.", "A distortion to a lower symmetry shifts atoms by up to 0.01 Å, which is averaged out in the structure that is given.", "The ground state's band edges weren't searched for again with spin–orbit coupling, so its gap with that may be too wide."], "on_the_method": {"known_error": "We have no test on magnets or on bands as narrow as its electrons' and holes', whose masses depend strongly on the functional, and whose real carriers often hop as small polarons."}}, "run_times": {"this_property": ["r²SCAN single point with band energies, 8 runs (32 atoms, 5×5×5 k-mesh, spin-polarised): from 5.2 min (bands at 18 k-points) to 32 min (bands at 160 k-points) on 16 vCPUs, summing to 2.3 h.", "BoltzTraP2, band interpolation and Boltzmann transport (32 atoms, 24 bands, 246 irreducible k-points): 7 s on 4 vCPUs (Intel Xeon).", "Together these used 37 vCPU-hours."]}}